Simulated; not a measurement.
{"formula": "TiV5Ru6", "space_group": "Immm", "property": "orbital make-up of the electronic states", "method": {"name": "r²SCAN, with Löwdin's projections of the states", "program": "our DFT code", "known_error": "In our tests on 61 crystals, our DFT code and VASP agreed within 0.05 eV on a centre and 1 point on a share nine times in ten, but another choice of orbitals often changes a share by 10 to 60% of itself, and typically moves a centre by 0.1 eV, or by 0.3 for an early metal's d and 0.7 for a metal's p."}, "notes": ["Our DFT code projects the states on free atoms' orbitals, made orthogonal by Löwdin's method, and our own script averages over energy, so counts and shares are approximate.", "A shell's centre is the mean energy of the middle 80% of its filled states, over all its element's atoms, and its marks are the means around their 10% and 90% points. Its count includes its share of the bonds, so a formally empty shell has one too.", "Energies are from the Fermi level, and states are counted down to −12 eV, or −17 for Ti 3d and V 3d. A shell may have gaps between its marks, so its centre is a mean and needn't be a level. Weight in a distant band can pull a mark far out, and the centre too.", "Densities of states are of both spins, and are converged to about 5%, except beside narrow peaks and in dips. Those at the Fermi level are averaged over about 0.1 eV, so beside a steep edge they take in its tail.", "The rest of the states lies in shells that aren't named, such as most elements' outer s, or in no orbital, as between the atoms. Most metals' empty p shells aren't projected on, so their neighbours' counts and shares take in part of that weight.", "The remaining notes are on the crystal's structure and ground state.", "r²SCAN can give a metal moments that are too large, or that the real one lacks, and can choose the wrong order."], "caution": "The crystal's structure or ground state is in some doubt; see the notes after the results.", "values": {"filled_shells": {"Ti 3d": {"electrons_per_atom": 2.8, "centre_eV": -3.16, "lower_mark_eV": -5.1, "upper_mark_eV": -1.1}, "V 3d": {"electrons_per_atom": 3.8, "centre_eV": -2.69, "lower_mark_eV": -4.9, "upper_mark_eV": -0.3}, "Ru 4d": {"electrons_per_atom": 7.3, "centre_eV": -3.53, "lower_mark_eV": -5.2, "upper_mark_eV": -1.7}}, "states_at_the_fermi_level_per_eV_per_atom": 0.86, "mean_states_per_eV_per_atom_in_ranges_from_the_fermi_level": {"−1.5 to 0 eV": 0.52, "−0.3 to 0 eV": 0.79, "0 to 0.3 eV": 1.04, "0 to 1.5 eV": 1.78}, "shares_at_the_fermi_level_percent": {"V 3d": 63, "Ru 4d": 28, "Ti 3d": 4, "the rest": 5}, "states_at_the_fermi_level_per_eV_per_atom_of_its_element": {"Ti 3d": 0.43, "V 3d": 1.3, "Ru 4d": 0.47}}, "structure": {"cell": {"a": 4.242, "b": 6.013, "c": 12.783}, "sites": [["Ti", "2a", 0, 0, 0], ["V", "2d", 0.5, 0, 0.5], ["V", "4i", 0, 0, 0.332], ["V", "4j", 0.5, 0, 0.1711], ["Ru", "4h", 0, 0.2497, 0.5], ["Ru", "8l", 0, 0.2499, 0.1645]], "relaxed_in": "r²SCAN", "starting_structure": "a calculated one from the Alexandria database"}, "ground_state": {"method": "r²SCAN", "program": "our DFT code", "energy_above_hull_meV_per_atom": 25, "magnetic_order": "ferromagnetic", "kind_of_order_is_decided_in_this_method": false}, "notes_on_the_results": {"notes": ["Within 1.5 eV of the Fermi level the density of states, per eV and atom and averaged over about 0.1 eV, is highest (2.50) at +0.80 eV. Within 1.5 eV of the Fermi level it is lowest (0.25) at −0.80 eV.", "The remaining notes are on the crystal's structure and ground state.", "The magnetic order is undecided, since the lowest states are too close to rank with confidence."]}, "run_times": {"this_property": ["Our DFT code, r²SCAN single point with density of states (12 atoms, 9×9×9 k-mesh, 16×16×16 k-mesh for the density of states, spin-polarised): 5.5 min on 16 vCPUs (Intel Xeon)."]}}